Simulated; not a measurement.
{"material": "Cd(0001) on HfO₂(100) (polar orthorhombic hafnia structure)", "family": "metal films on oxides and halides", "design": {"metal": "Cd(0001)", "substrate": "o-HfO2(100)"}, "interface": "Cd(0001) on HfO₂(100) (polar orthorhombic hafnia structure)", "metal_structure": "hcp", "model": "A clean film on a clean face, at 0 K. It is strained to a common cell with at least six of its atoms to a layer, and never to a smaller one or a multiple of that, even where the two lattices match, so it usually meets the face at many different sites. The work of adhesion is the work to part them, or twice the metal's surface energy if that is less. The contact angle follows from it by the Young–Dupré equation.", "method": "r²SCAN+rVV10 with PAW at 450 eV, in the DFT code. The learned potential PET-MAD searched for the face's reconstruction and the film's placing, and DFT relaxed the lowest that it found, with the ceramic's lower half held and the film's outer layers rigid. There is no dipole correction. Each material's crystal and surface energy, and an insulator's band edges, were calculated once beforehand, and aren't among this design's timed runs.", "check_against_measurements": {"summary": "The work of adhesion was compared with published wetting, mostly read at second hand (Harding 1970, Ogino 1973, Li 1992, Gladkikh 2015, and others). Nearly all is of liquid drops, whose works were divided by 0.78, the median ratio of the liquids' measured tensions to the calculated surface energies. On 46 pairs, changes were 0.73 J/m² off, against 0.84 for predicting none, but changes of substrate alone were no better than predicting none, and Fe, Co and Ni on silica came out about 1 J/m² too low. So the least change is supported only for a change of metal. A single contact angle, fitted to all pairs, does better, at 0.60. Pairs that reacted in the laboratory were left out, though some are allowed here, such as Ti on MgO. The angle was not scored, and the height and the barrier are unchecked. Three pairs that were found later, on Y₂O₃ and BaTiO₃, were missed by 0.4 to 0.6 J/m², and leave those figures nearly as they are. Only 16 of the listed crystals were compared, so the rest are unchecked, as are films of Sb, Bi and compounds.", "properties": {"work of adhesion": {"bar": "missed, with an error in a change of 0.73 J/m² where at most 0.45 was allowed, and 73% of signs right where 80% were needed", "least_change_taken_as_resolved": "0.8 J/m²"}}, "failed": {"a work of adhesion's change between two substrates": "an error in a change of 0.68 J/m², against a bar of 0.45 and 0.60 for predicting no change"}}, "work_of_adhesion_J_per_m2": 0.5, "work_to_part_J_per_m2": 0.5, "work_to_part_before_sides_relax_J_per_m2": 0.54, "work_to_part_by_PET_MAD_J_per_m2": 0.36, "given_back_as_sides_relax_J_per_m2": {"film": 0.02, "ceramic": 0.02}, "contact_angle_degrees": 85, "metal_surface_energy_J_per_m2": 0.46, "ceramic_surface_energy_mean_of_both_faces_J_per_m2": 1.98, "first_layer_above_highest_ceramic_atom_angstrom": 2.59, "first_layer_to_nearest_ceramic_atom": {"Cd–O": {"least_angstrom": 2.51, "mean_angstrom": 3.04, "film_atoms": 10, "film_atoms_near_the_least": 4, "near_means_within_angstrom": 0.35}, "Cd–Hf": {"least_angstrom": 3.61, "mean_angstrom": 3.88, "film_atoms": 10, "film_atoms_near_the_least": 6, "near_means_within_angstrom": 0.35}}, "in_the_top_angstrom_of_a_cell_of_the_bare_face": "2 O and 1 Hf", "area_angstrom2": 75.9, "film_principal_strains": [0.0141, -0.0189], "angle_as_laid_between_film_shortest_in_plane_bond_and_face_shortest_repeat_degrees": 0.0, "k_mesh": [5, 2, 1], "electron_barrier_with_HSE06_edges_eV": 1.42, "ceramic_HSE06_gap_on_its_mesh_eV": 6.14, "barrier_range_over_the_middle_atoms_eV": 0.26, "barrier_definition": "The bulk's HSE06 conduction edge, lined up on the electrostatic potential at the slab's middle atoms, less the slab's r²SCAN+rVV10 Fermi level. The range is the span of those atoms' line-ups. That span is between single sites of a thin, relaxed slab, and isn't the mean's error. In 173 test designs the innermost atoms alone moved the mean by at most about 0.25 eV.", "bulk_HSE06_and_r2SCAN_edges_seconds_on_16_CPUs": 103, "crystals": ["HfO₂ is indexed in Pca21, with a = 5.230 Å, b = 5.018 Å, c = 5.045 Å, as DFT relaxed it. It started from the Materials Project's entry mp-685097, which PET-MAD relaxed first."], "structure_relaxed_by_PET_MAD": {"cell_angstrom": [[0.0, 5.045, 0.0], [-15.054, 0.0, 0.0], [0.0, 0.0, 32.395]], "elements": ["O", "O", "O", "O", "O", "O", "Hf", "Hf", "Hf", "Hf", "Hf", "Hf", "O", "O", "O", "O", "O", "O", "O", "O", "O", "O", "O", "O", "Hf", "Hf", "Hf", "Hf", "Hf", "Hf", "O", "O", "O", "O", "O", "O", "O", "O", "O", "O", "O", "O", "Hf", "Hf", "Hf", "Hf", "Hf", "Hf", "O", "O", "O", "O", "O", "O", "O", "O", "O", "O", "O", "O", "Hf", "Hf", "Hf", "Hf", "Hf", "Hf", "O", "O", "O", "O", "O", "O", "Cd", "Cd", "Cd", "Cd", "Cd", "Cd", "Cd", "Cd", "Cd", "Cd", "Cd", "Cd", "Cd", "Cd", "Cd", "Cd", "Cd", "Cd", "Cd", "Cd", "Cd", "Cd", "Cd", "Cd", "Cd", "Cd", "Cd", "Cd", "Cd", "Cd", "Cd", "Cd", "Cd", "Cd", "Cd", "Cd", "Cd", "Cd", "Cd", "Cd"], "positions_angstrom": [[-4.989, 1.264, 5.5], [-15.025, 1.264, 5.5], [-10.007, 1.264, 5.5], [-7.564, 3.974, 5.725], [-2.546, 3.974, 5.725], [-12.582, 3.974, 5.725], [-8.83, 2.541, 6.446], [-3.812, 2.541, 6.446], [-13.848, 2.541, 6.446], [-6.225, 0.1, 6.627], [-1.207, 0.1, 6.627], [-11.243, 0.1, 6.627], [-7.291, 1.667, 7.285], [-2.273, 1.667, 7.285], [-12.309, 1.667, 7.285], [-9.915, 3.818, 7.59], [-4.897, 3.818, 7.59], [-14.933, 3.818, 7.59], [-9.905, 1.307, 8.073], [-4.887, 1.307, 8.073], [-14.923, 1.307, 8.073], [-7.247, 4.288, 8.456], [-2.229, 4.288, 8.456], [-12.265, 4.288, 8.456], [-6.222, 2.564, 9.026], [-1.204, 2.564, 9.026], [-11.24, 2.564, 9.026], [-8.882, 0.035, 9.335], [-3.864, 0.035, 9.335], [-13.9, 0.035, 9.335], [-7.889, 1.83, 9.875], [-2.871, 1.83, 9.875], [-12.907, 1.83, 9.875], [-5.222, 3.781, 10.414], [-0.204, 3.781, 10.414], [-10.24, 3.781, 10.414], [-5.222, 1.258, 10.576], [-0.204, 1.258, 10.576], [-10.24, 1.258, 10.576], [-7.868, 4.306, 11.109], [-2.852, 4.31, 11.114], [-12.885, 4.307, 11.114], [-8.875, 2.552, 11.614], [-3.856, 2.55, 11.613], [-13.891, 2.55, 11.616], [-6.207, 0.017, 11.931], [-1.187, 0.018, 11.933], [-11.227, 0.021, 11.938], [-7.279, 1.712, 12.571], [-2.259, 1.718, 12.568], [-12.301, 1.711, 12.579], [-9.924, 3.786, 12.938], [-4.909, 3.786, 12.938], [-14.937, 3.79, 12.939], [-9.933, 1.251, 13.428], [-4.908, 1.256, 13.398], [-14.957, 1.255, 13.409], [-7.307, 4.165, 13.716], [-2.279, 4.174, 13.729], [-12.306, 4.177, 13.73], [-6.259, 2.572, 14.297], [-1.256, 2.562, 14.318], [-11.267, 2.577, 14.332], [-8.862, -0.038, 14.549], [-3.828, -0.004, 14.54], [-13.872, -0.02, 14.529], [-7.542, 1.394, 15.324], [-2.581, 1.424, 15.299], [-12.624, 1.426, 15.321], [-5.033, 3.75, 15.511], [-15.032, 3.722, 15.509], [-10.02, 3.71, 15.51], [-5.509, 3.86, 17.888], [-4.125, 6.385, 18.532], [-8.507, 3.879, 18.469], [-7.129, 6.386, 17.832], [-11.62, 3.898, 18.419], [-10.073, 6.421, 18.53], [-14.643, 3.865, 17.915], [-13.029, 6.413, 17.877], [-17.607, 3.871, 18.535], [-16.056, 6.383, 18.464], [-7.05, 4.835, 21.225], [-5.577, 7.363, 21.185], [-10.076, 4.817, 21.272], [-8.55, 7.341, 21.262], [-13.094, 4.834, 21.228], [-11.598, 7.344, 21.285], [-16.068, 4.825, 21.284], [-14.566, 7.362, 21.154], [-4.071, 4.825, 21.321], [-17.594, 7.345, 21.303], [-5.556, 3.964, 24.11], [-4.05, 6.486, 24.11], [-8.566, 3.964, 24.11], [-7.061, 6.486, 24.11], [-11.577, 3.964, 24.11], [-10.072, 6.486, 24.11], [-14.588, 3.964, 24.11], [-13.083, 6.486, 24.11], [-17.599, 3.964, 24.11], [-16.093, 6.486, 24.11], [-7.061, 4.805, 26.895], [-5.556, 7.327, 26.895], [-10.072, 4.805, 26.895], [-8.566, 7.327, 26.895], [-13.082, 4.805, 26.895], [-11.577, 7.327, 26.895], [-16.093, 4.805, 26.895], [-14.588, 7.327, 26.895], [-4.05, 4.805, 26.895], [-17.599, 7.327, 26.895]]}, "structure_relaxed_by_DFT": {"cell_angstrom": [[0.0, 5.045, 0.0], [-15.054, 0.0, 0.0], [0.0, 0.0, 32.395]], "elements": ["O", "O", "O", "O", "O", "O", "Hf", "Hf", "Hf", "Hf", "Hf", "Hf", "O", "O", "O", "O", "O", "O", "O", "O", "O", "O", "O", "O", "Hf", "Hf", "Hf", "Hf", "Hf", "Hf", "O", "O", "O", "O", "O", "O", "O", "O", "O", "O", "O", "O", "Hf", "Hf", "Hf", "Hf", "Hf", "Hf", "O", "O", "O", "O", "O", "O", "O", "O", "O", "O", "O", "O", "Hf", "Hf", "Hf", "Hf", "Hf", "Hf", "O", "O", "O", "O", "O", "O", "Cd", "Cd", "Cd", "Cd", "Cd", "Cd", "Cd", "Cd", "Cd", "Cd", "Cd", "Cd", "Cd", "Cd", "Cd", "Cd", "Cd", "Cd", "Cd", "Cd", "Cd", "Cd", "Cd", "Cd", "Cd", "Cd", "Cd", "Cd", "Cd", "Cd", "Cd", "Cd", "Cd", "Cd", "Cd", "Cd", "Cd", "Cd", "Cd", "Cd"], "positions_angstrom": [[-4.989, 1.264, 5.5], [-15.025, 1.264, 5.5], [-10.007, 1.264, 5.5], [-7.564, 3.974, 5.725], [-2.546, 3.974, 5.725], [-12.582, 3.974, 5.725], [-8.83, 2.541, 6.446], [-3.812, 2.541, 6.446], [-13.848, 2.541, 6.446], [-6.225, 0.1, 6.627], [-1.207, 0.1, 6.627], [-11.243, 0.1, 6.627], [-7.291, 1.667, 7.285], [-2.273, 1.667, 7.285], [-12.309, 1.667, 7.285], [-9.915, 3.818, 7.59], [-4.897, 3.818, 7.59], [-14.933, 3.818, 7.59], [-9.905, 1.307, 8.073], [-4.887, 1.307, 8.073], [-14.923, 1.307, 8.073], [-7.247, 4.288, 8.456], [-2.229, 4.288, 8.456], [-12.265, 4.288, 8.456], [-6.222, 2.564, 9.026], [-1.204, 2.564, 9.026], [-11.24, 2.564, 9.026], [-8.882, 0.035, 9.335], [-3.864, 0.035, 9.335], [-13.9, 0.035, 9.335], [-7.889, 1.83, 9.875], [-2.871, 1.83, 9.875], [-12.907, 1.83, 9.875], [-5.222, 3.781, 10.414], [-0.204, 3.781, 10.414], [-10.24, 3.781, 10.414], [-5.222, 1.258, 10.576], [-0.204, 1.258, 10.576], [-10.24, 1.258, 10.576], [-7.875, 4.328, 11.09], [-2.86, 4.332, 11.094], [-12.893, 4.331, 11.094], [-8.883, 2.556, 11.652], [-3.865, 2.554, 11.651], [-13.901, 2.554, 11.654], [-6.223, 0.034, 11.958], [-1.206, 0.037, 11.958], [-11.243, 0.039, 11.962], [-7.235, 1.774, 12.516], [-2.213, 1.783, 12.512], [-12.252, 1.779, 12.52], [-9.914, 3.821, 12.915], [-4.896, 3.818, 12.915], [-14.93, 3.825, 12.912], [-9.904, 1.279, 13.414], [-4.88, 1.279, 13.394], [-14.924, 1.282, 13.397], [-7.309, 4.207, 13.704], [-2.283, 4.22, 13.715], [-12.313, 4.221, 13.715], [-6.226, 2.621, 14.316], [-1.219, 2.617, 14.326], [-11.238, 2.629, 14.338], [-8.835, 0.015, 14.593], [-3.81, 0.038, 14.593], [-13.852, 0.028, 14.578], [-7.544, 1.47, 15.255], [-2.561, 1.496, 15.245], [-12.603, 1.499, 15.252], [-5.026, 3.773, 15.476], [-15.027, 3.743, 15.471], [-10.011, 3.743, 15.486], [-5.557, 3.915, 17.928], [-4.064, 6.44, 18.152], [-8.564, 3.909, 18.146], [-7.091, 6.43, 17.872], [-11.589, 3.9, 18.202], [-10.079, 6.426, 18.249], [-14.6, 3.924, 17.938], [-13.057, 6.439, 17.825], [-17.606, 3.925, 18.278], [-16.102, 6.454, 18.164], [-7.051, 4.778, 20.967], [-5.571, 7.305, 20.935], [-10.072, 4.76, 20.914], [-8.55, 7.287, 20.903], [-13.095, 4.784, 20.965], [-11.596, 7.286, 20.962], [-16.073, 4.779, 20.915], [-14.573, 7.309, 20.924], [-4.074, 4.776, 20.948], [-17.604, 7.29, 20.939], [-5.56, 3.928, 23.681], [-4.055, 6.451, 23.681], [-8.571, 3.928, 23.681], [-7.066, 6.451, 23.681], [-11.582, 3.928, 23.681], [-10.076, 6.451, 23.681], [-14.592, 3.928, 23.681], [-13.087, 6.451, 23.681], [-17.603, 3.928, 23.681], [-16.098, 6.451, 23.681], [-7.065, 4.769, 26.467], [-5.56, 7.291, 26.467], [-10.076, 4.769, 26.467], [-8.571, 7.291, 26.467], [-13.087, 4.769, 26.467], [-11.582, 7.291, 26.467], [-16.098, 4.769, 26.467], [-14.592, 7.291, 26.467], [-4.055, 4.769, 26.467], [-17.603, 7.291, 26.467]]}, "run_times": ["search of a film's placings with PET-MAD (112 atoms): 84 s on 16 vCPUs (AMD EPYC).", "r²SCAN+rVV10 relaxation of a slab, 5 runs (40 to 112 atoms): 71 to 542 s each on 16 vCPUs (AMD EPYC).", "r²SCAN+rVV10 levels of a slab (112 atoms): 145 s on 16 vCPUs (AMD EPYC)."]}